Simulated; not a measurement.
{"formula": "Y2MgSe4", "space_group": "Fd-3m", "property": "point defect", "of": {"defect": "Y vacancy"}, "method": {"name": "r²SCAN+rVV10 supercell at one k-point, searched from several starting structures in PBEsol, corrected for its size, and set against HSE06's band edges", "program": "VASP 6.6.1, with our DFT code for the band edges and the permittivity, and pydefect 0.10.1 for the correction", "known_error": "This sort of defect wasn't checked systematically, but donors' levels deeper than 0.1 eV were 0.4 eV from measured ones on average, and anion vacancies' 0.6 eV; formation energies were 0.5 eV off for Schottky and Frenkel pairs, nearly all in halides, and a like calculation of neutral oxygen vacancies was 0.8 eV off."}, "notes": ["Charges from +3 to −3 were calculated, in a supercell of 56 atoms whose images lie 11.6 Å apart. There, at one mean-value k-point, away from Γ, VASP relaxed 49 defect structures with PBEsol, and then, with r²SCAN+rVV10, the best at each charge that the defect held. A relaxation stops, often at its first step in the second functional, once it is predicted to gain under 4 meV more in the first or 8 meV in the second, and that gain is counted. One that runs out of steps may have up to 50 meV left. The size correction (after Kumagai and Oba) uses a static permittivity of 12.1.", "The remaining notes are on the crystal's structure and ground state.", "The gap in r²SCAN+rVV10 is typically 20 to 30% too narrow, by our tests."], "caution": "Some of these results are doubtful; see the notes after them.", "values": {"stable_charges": null, "transition_levels": null, "formation_energy_with_fermi_level_at_valence_band_top_eV": null, "formation_energy_with_fermi_level_in_mid_gap_eV": null}, "structure": {"origin_choice": 2, "cell": {"a": 11.588}, "sites": [["Y", "16c", 0, 0, 0], ["Mg", "8b", 0.375, 0.375, 0.375], ["Se", "32e", 0.2459, 0.2459, 0.2459]], "relaxed_in": "r²SCAN+rVV10", "starting_structure": "a calculated one from the Materials Project"}, "ground_state": {"method": "r²SCAN+rVV10", "program": "our DFT code", "energy_above_hull_meV_per_atom": 7, "magnetic_order": "none"}, "notes_on_the_results": {"notes": ["The band edges are HSE06's, by our DFT code, 2.2 eV apart. Aligned by the mean electrostatic potential, HSE06's valence-band top lies 0.29 eV below r²SCAN+rVV10's, and its conduction-band bottom 0.11 eV above r²SCAN+rVV10's, whose gap is 1.77 eV with the supercell's settings. Unless it is said below, a deep level stays put while those edges move, so its depth changes by that edge's shift.", "The defect's levels aren't settled, since at a charge of 0 the whole cell rearranged. Started from the same rearrangement, the perfect supercell gains nothing that matters in PBEsol, so the rearrangement is the defect's own, and reaches too far for this cell.", "The study goes on without counting those runs of the defect, so none of the numbers below is settled. As the Fermi level rises through the gap, the defect's charge goes from +3 to +2, then +1, then −2, then −3. (+3/+2) lies 0.33 eV above the valence-band top and 1.83 eV below the conduction-band bottom. (+2/+1) lies 0.49 eV above the valence-band top and 1.67 eV below the conduction-band bottom. (+1/−2) isn't settled: at a charge of 0, a state that holds its hole may be missing. The charge of +1 may not be stable at all, since the state at a charge of 0 may lie lower. (−2/−3) lies 1.41 eV above the valence-band top and 0.76 eV below the conduction-band bottom: its hole traps itself on a single Se (one with 1 Mg and 2 Y neighbours). That comes from the closed shell's own orbital, counted from the band edge, which avoids the self-interaction that spreads such a carrier. This level moves with that edge, so HSE06's shift is no part of its depth.", "At a charge of −3, its 6 nearest Se (at first 2.85 Å away) move about 0.1 Å outwards. At a charge of +1, one Se atom nearby moves 2.5 Å, into the empty site, and then has 4 Se at 2.67 to 2.72 Å. At a charge of +2, with one unpaired electron and 89% of the atoms' spin on two Se, one Se atom nearby moves 2.8 Å, into the empty site, and then has 5 Se at 2.64 to 2.98 Å. At a charge of +3, one Se atom nearby moves 3.2 Å, into the empty site, and then has 5 Se at 2.42 to 2.74 Å. At a charge of −2 the defect has the trapped hole. 67% of its orbital is on one Se. The Se's bond to Mg, of 2.50 Å, lengthens by 0.10 Å, and its 2 bonds to Y, of 2.76 Å, lengthen by 0.16 Å.", "Formation energy, not settled: 3.25 eV with the Fermi level in mid-gap (1.80 eV at the valence-band top and 0.33 eV at the conduction-band bottom), under the conditions of growth that favour the defect most, with a chemical potential, counted from the element at 0 K, of −5.13 eV for Y, in equilibrium with solid Y₂Se₃ from the Materials Project and solid Y₈Se₁₅ (structure by analogy). Under the conditions that favour it least, it costs 3.14 eV more. These energies put the crystal 7 meV per atom above its competing phases of other formulas, which is within the functional's error, so it is taken as level with them, which narrows the chemical potentials' range or fixes them.", "At a charge of −2 the defect can capture an electron from the conduction-band bottom, which frees 0.76 eV. Its luminescence isn't settled, since its levels aren't, so these numbers are only for information. The atoms then move, by 3.5 amu^½ Å in mass-weighted distance, and give 0.51 eV to phonons, so the emission peaks at 0.24 eV. Of that relaxation, 0.16 eV is the correction for the cell's size, mostly for the ions' polarisation beyond it. The motion and its forces are only those within the cell. By the forces that set off that motion, the phonons' mean energy is 23 meV, and so the Huang–Rhys factor is 22. That makes the band 0.26 eV wide at half its height in the cold, and 0.40 eV at 300 K. The two states' parabolas cross 0.03 eV up, which is the classical barrier to capture without light. Any error in HSE06's gap passes into these energies.", "At a charge of 0 and −1 at least one starting structure didn't settle, or rearranged the whole cell, and is left out. At a charge of −1 or above, the vacancy's holes can bond the anions around it in many ways. So further starting structures brought those anions together, or moved one towards the empty site. The most promising new structures, if any, were also relaxed in r²SCAN+rVV10, and count where it finds them clearly lower. A still lower one isn't ruled out.", "These further numbers aren't settled. A state at a charge of 0 isn't counted, since the whole cell rearranged. If it is counted, then by r²SCAN+rVV10's own states, at +3, +2, +1, 0, −1, −2 and −3, without the trapped one, the metastable (0/−1) lies 0.75 eV above the valence-band top, (+1/−2) lies 1.01 eV above the valence-band top and the uncounted state at a charge of 0 misses being stable by 0.36 eV.", "At a charge of +1, +2 and +3 it has in effect become Se on Y's site beside a vacancy of Se. No barrier to that change was calculated, so a plain vacancy may persist, with other levels. Only the nearest neighbours are listed, so longer bonds may be left out."]}, "run_times": {"this_property": ["Our DFT code, r²SCAN single point, 2 runs (14 atoms): 11 s (3×3×3 k-mesh) and 12 s (5×5×5 k-mesh) on 4 vCPUs (AMD EPYC).", "Our DFT code, r²SCAN single point with band energies, 3 runs (14 atoms): from 8 s (3×3×3 k-mesh, bands at 2 k-points) to 14 s (3×3×3 k-mesh, bands at 22 k-points) on 4 vCPUs (AMD EPYC), summing to 35 s.", "Our DFT code, HSE06 single point (14 atoms, 3×3×3 k-mesh): 29 s on 16 vCPUs (AMD EPYC).", "Our DFT code, r²SCAN DFPT Γ-point phonons, permittivity and Born charges with their ground state (14 atoms, 4×4×4 k-mesh, further k-points of its own for the field's response): 64 s on 16 vCPUs (AMD EPYC).", "pydefect, finite-size charge corrections, 57 runs: 2 to 4 s each on 4 vCPUs, summing to 2.3 min.", "Its runs, timed or not, include those on the perfect crystal, and any on an element, but not those behind its hull of competing phases."]}}